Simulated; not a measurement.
{"formula": "VCrAl", "space_group": "C2/m", "property": "relaxed structure and formation energy", "method": {"name": "r²SCAN", "program": "dft", "known_error": "On alloys and other crystals with few anions or none in our tests, it missed measured formation enthalpies by 0.05 eV per atom and volumes by 1.5% on average. Its competing phases and elements may have used any of our builds. Put on one zero, their energies agreed within 0.13 meV per atom in nine of ten, but about one magnetic run in fifty ended in another state."}, "notes": ["A learned potential took the relaxation's first steps, and DFT finished it. No distortion of lower symmetry was looked for, except any that an order of spins or orbitals brings, so the crystal may be unstable against one.", "In our tests the cohesive energies of 22 transition metals missed by 0.4 eV per atom on average, and a compound carries its elements' errors in proportion.", "The formation energy is relative to bcc V, antiferromagnetic bcc Cr and fcc Al.", "r²SCAN puts the magnetic metals Cr, Fe and Co too low in energy beside many of their compounds, so one that has been made can seem unstable, most of all where that element is among its competing phases. In our tests, the formation energies of CoSb, Co₂P, Zr₂Co, HfCo₂, FeGe, FeSi and Cr₃Si lay about 0.1 to 0.2 eV per atom above measured ones, but those of Pt's alloys with Cr or Fe (CrPt₃, FePt, FePt₃ and Fe₃Pt) lay about as far below.", "Its gap is called direct or indirect in the zone of the magnetic cell, which is twice as large as the crystal's primitive cell and folds its bands.", "r²SCAN can choose the wrong magnetic order, or give one to a crystal that really has none."], "caution": "Some of these results are doubtful; see the notes after them.", "values": {"formation_energy_eV_per_atom": -0.192, "energy_above_hull_meV_per_atom": 48, "cohesive_energy_eV_per_atom": 4.11, "band_gap_eV": 0.29, "gap_is_direct": false, "least_direct_gap_eV": 0.55, "density_g_per_cm3": 5.09, "volume_Å3_per_atom": 14.12, "magnetic_order": "antiferromagnetic", "kind_of_order_is_decided_in_this_method": true, "net_moment_μB_per_formula_unit": 0.0, "dimensions_of_bonding": 3, "is_polar": false, "nearest_neighbours_Å": {"V–Cr": 2.58, "Cr–Al": 2.64}, "neighbours": {"V": "5 Cr (2 at 2.58, 2 at 2.59 and 1 at 3.19 Å), 5 V (2 at 2.64, 1 at 3.01 and 2 at 3.14 Å) and 4 Al (2 at 2.67, 1 at 2.80 and 1 at 3.02 Å)", "Cr": "5 V (2 at 2.58, 2 at 2.59 and 1 at 3.19 Å), 5 Al (2 at 2.64, 2 at 2.66 and 1 at 3.06 Å) and 4 Cr (1 at 2.81, 1 at 3.02 and 2 at 3.14 Å)", "Al": "5 Cr (2 at 2.64, 2 at 2.66 and 1 at 3.06 Å), 4 V (2 at 2.67, 1 at 2.80 and 1 at 3.02 Å) and 5 Al (2 at 2.76, 1 at 3.02 and 2 at 3.14 Å)"}, "lowest_mixture_of_other_formulas": [{"formula": "Cr4Al", "space_group": "I4/m", "share_of_atoms": 0.417, "formation_energy_eV_per_atom": -0.113, "structure_is_from": "Alexandria"}, {"formula": "VAl", "space_group": "P2_1/m", "share_of_atoms": 0.417, "formation_energy_eV_per_atom": -0.351, "structure_is_from": "OQMD"}, {"formula": "V3Al", "space_group": "Fm-3m", "share_of_atoms": 0.167, "formation_energy_eV_per_atom": -0.278, "structure_is_from": "our own calculations"}], "energy_above_that_mixture_meV_per_atom": 48}, "structure": {"cell": {"a": 9.739, "b": 3.14, "c": 5.823, "beta": 107.98}, "sites": [["V", "4i", 0.1625, 0, 0.0731], ["Cr", "4i", 0.4927, 0, 0.7555], ["Al", "4i", 0.1628, 0, 0.592]], "relaxed_in": "r²SCAN", "before_relaxation": {"source": "a calculated one from the Alexandria database", "space_group": "C2/m", "cell": {"a": 9.412, "b": 3.04, "c": 5.859, "beta": 106.64}, "sites": [["V", "4i", 0.1581, 0, 0.0764], ["Cr", "4i", 0.4862, 0, 0.76], ["Al", "4i", 0.1566, 0, 0.592]]}}, "notes_on_the_results": {"notes": ["The hull is built from a list of measured and predicted phases of these elements, in the same method. Most of those were relaxed by a learned potential and then loosely by DFT, which in a few left the potential's cell as it was. Where a further search of such a phase's structure and magnetic order ended lower and lowers the hull, that result counts.", "Another structure of this formula, one from OQMD in space group I4mm, lies 24 meV per atom below the crystal. That structure has a formation energy of −0.216 eV per atom and 14.0 Å³ per atom, and is listed with 3 atoms in its primitive cell. On its own mesh of k-points, that structure's gap is 0.3 eV in r²SCAN (a full calculation may find another magnetic order, and a gap that differs by about 1 eV).", "Calculated moments can open a gap as narrow as this crystal's in one that is really a metal, as r²SCAN's do in TaSe₂, though a real gap may also be wider."]}, "run_times": {"relaxation_and_ground_state": ["The learned potential PET-OMat, first guess at the structure, which DFT may not use (6 atoms): 8 s on 4 vCPUs (AMD EPYC).", "r²SCAN single point, 5 runs (6 atoms, spin-polarised): from 21 s (392 k-points, light settings) to 41 s (432 k-points, light settings) on 4 vCPUs, summing to 2.9 min.", "r²SCAN relaxation, 3 runs (spin-polarised, 8 steps): from 19 s (6 atoms, 540 k-points) to 22 s (12 atoms, 240 k-points) on 16 vCPUs, summing to 60 s.", "r²SCAN single point, 15 runs (6 atoms, light settings): from 6 s (432 k-points) to 50 s (432 k-points, spin-polarised) on 4 vCPUs, summing to 5.2 min.", "r²SCAN single point, 23 runs (spin-polarised): from 5 s (12 atoms, 216 k-points, light settings) to 21 s (12 atoms, 240 k-points, light settings) on 16 vCPUs, summing to 5.4 min.", "r²SCAN single point with band energies, 2 runs (12 atoms, 240 k-points, spin-polarised): 14 s (bands at 71 k-points) and 47 s (bands at 233 k-points) on 16 vCPUs (Intel Xeon).", "Together these used 2.5 vCPU-hours."]}}